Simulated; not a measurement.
{"formula": "CsTlSb", "space_group": "P-1", "property": "Bader charges", "method": {"name": "r²SCAN+rVV10, with Bader's analysis of the density", "program": "our DFT code", "known_error": "In our tests on over 100 crystals, our DFT code's and VASP's mean charges of an element differed by 0.01 e in the median, and by about 0.3 e at most, in perchlorates, where our DFT code's match a calculation with all the electrons."}, "notes": ["A Bader charge is not an oxidation state: in a salt it's usually smaller, and in an alloy it also counts how the atoms share the space.", "Our own script averages the atoms' charges, and gives any maximum of the density on a bond between two like atoms of a non-metal or metalloid to those atoms.", "Electrons between the atoms, as in an electride, count as an atom's unless the density has a maximum there.", "The values leave out spin–orbit coupling."], "caution": "The crystal's structure or ground state is in some doubt; see the notes after the results.", "structure": {"cell": {"a": 4.803, "b": 7.787, "c": 7.754, "alpha": 115.16, "beta": 107.07, "gamma": 92.05}, "sites": [["Cs", "2i", 0.1565, 0.1276, 0.3166], ["Tl", "2i", 0.1307, 0.5845, 0.2614], ["Sb", "2i", 0.4803, 0.6909, 0.0205]], "relaxed_in": "r²SCAN+rVV10", "starting_structure": "a calculated one from the Alexandria database"}, "values": {"mean_charges_e": {"Cs": 0.71, "Tl": 0.01, "Sb": -0.71}, "mean_basin_volumes_Å3": {"Cs": 40.5, "Tl": 37.3, "Sb": 45.5}}, "ground_state": {"method": "r²SCAN+rVV10", "program": "our DFT code", "energy_above_hull_meV_per_atom": 34, "magnetic_order": "none"}, "notes_on_the_results": {"notes": ["The remaining notes are on the crystal's structure and ground state.", "The crystal lies 34 meV per atom above another structure of this formula, one built by analogy with a form of RbTlSb, in space group C2/m.", "The ground state's bands, in r²SCAN+rVV10, touch or overlap only slightly, and that functional can close a real gap."]}, "run_times": {"this_property": ["Our DFT code, r²SCAN+rVV10 single point with Bader charges (6 atoms, 432 k-points): 21 s on 16 vCPUs (Intel Xeon)."]}}